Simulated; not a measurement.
{"formula": "Ca2Ag", "space_group": "P-62m", "property": "optical response and colour of a metal", "method": {"name": "r²SCAN", "program": "dft", "known_error": "In our tests on 21 metals, its reflectance near 633 nm missed the measured one by 4 percentage points in the median, but by 19 to 28 in copper, TiN and AuAl₂, and in an earlier test by 38 in VN."}, "notes": ["The spectrum is that of independent particles, without local fields or spin–orbit coupling. The free electrons' damping isn't calculated, but taken as 0.1 eV. The transitions between bands are smeared by 0.1 eV, and their lifetimes, which would smooth peaks and dips, are left out.", "A reflectance is a flat surface's at normal incidence, and the colour is that of its mirror reflection in daylight. They and ε are means over polarisations. The film is free-standing and has that mean ε, and the sunlight is AM1.5G. The sphere is far smaller than the wavelength, and a value for a range is a mean over photon energy.", "r²SCAN puts the filled d bands of Ag too high, so any transitions from them begin too low, in a true metal by some tenths of an eV.", "The lowest plasmon is taken as the first energy at which ε₁ rises through zero with an ε₂ under 2, or under 5 if that zero is sharp. The strongest peak of energy loss can lie far higher."], "values": {"unscreened_plasma_energy_of_free_electrons_eV": 3.58, "least_unscreened_plasma_energy_over_polarisations_eV": 3.27, "polarisation_of_plasmon_and_onset": "along c", "lowest_plasmon_eV": 3.57, "interband_onset_eV": null, "width_of_clear_window_above_plasmon_eV": 0.0, "reflectance_percent": {"450 nm": 65, "550 nm": 75, "633 nm": 75, "650 nm": 75}, "permittivity_at_633_nm": {"ε1": -12, "ε2": 7.6}, "interband_ε2": {"0.5 eV": 51, "0.75 eV": 47, "1 eV": 37, "1.25 eV": 23, "1.5 eV": 14, "2 eV": 6.8, "3 eV": 2.3, "5 eV": 2.8}, "plasmonic_quality_−ε1/ε2_at_633_nm": 1.5, "colour_CIELAB": {"L*": 89, "a*": -3, "b*": 8, "C*": 8}, "sunlight_absorbed_by_an_opaque_piece_percent": 27, "daylight_through_a_10_nm_film_percent": 52, "width_of_hyperbolic_range_eV": 0.0, "absorption_of_a_small_sphere_in_water_um2_per_um3": {"400 to 700 nm": 60, "700 to 1350 nm": 4.8}, "mean_interband_ε2_from_800_to_2500_nm": 33}, "structure": {"cell": {"a": 8.236, "c": 4.684}, "sites": [["Ca", "3f", 0.4075, 0, 0], ["Ca", "3g", 0.7423, 0, 0.5], ["Ag", "1a", 0, 0, 0], ["Ag", "2d", "1/3", "2/3", 0.5]], "relaxed_in": "r²SCAN", "starting_structure": "a calculated one from the Alexandria database"}, "ground_state": {"method": "r²SCAN", "program": "dft", "energy_above_hull_meV_per_atom": 22, "magnetic_order": "none"}, "notes_on_the_results": {"notes": ["The free electrons' plasma energy is 3.58 eV (3.3 across c and 4.1 along c). The plasmon is given for light polarised along c, where the crystal conducts best. With the transitions between bands, the lowest plasmon lies at 3.57 eV, where that polarisation's ε₁ rises through zero and ε₂, with the free electrons' part, is 1.8. By axis, the lowest plasmons are: 4.04 eV across c and 3.57 eV along c.", "Up to 8 eV, the mean ε₂ of the transitions between bands has a local peak of 4.4 at 6.1 eV. For light polarised along c, the ε₂ of the transitions between bands is already over 1 at 0.3 eV, the lowest energy that is looked at, so no onset is given. It is over 1 at the plasmon, so no clear window, in which it would stay under 1, opens there.", "Between 0.5 and 5 eV, a small sphere of it in water absorbs with its most prominent peak at 3.03 eV, where its cross-section for each volume is 125 μm² per μm³ and ε is −3.2 + 2.3i for the polarisation that absorbs most. The sphere's plasmon needs ε₁ near −3.5 and a small ε₂.", "From 4.07 eV to 4.61 eV, ε₁ is negative for one polarisation and positive for another, and that is the widest of several such stretches. But to count as hyperbolic it has to be larger in size than ε₂ in both, and no such range is 0.05 eV wide. Within that stretch it comes nearest at 4.32 eV, where ε is 0.44 + 2.3i across c and −0.24 + 2.9i along c.", "The remaining notes are on the crystal's structure and ground state.", "Another structure of this formula, one from Alexandria in space group Pnma, lies 12 meV per atom below the crystal."]}, "run_times": {"this_property": ["r²SCAN single point with independent-particle optics (9 atoms, 243 k-points, 166 bands, k·p interpolation between the k-points): 2.0 min on 4 vCPUs (Intel Xeon)."]}}